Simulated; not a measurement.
{"film": "amorphous InGaZnO₄ (cooled at 3 K/ps)", "defect": "one H in an oxygen vacancy", "series": "Single H atoms in oxygen vacancies in amorphous InGaZnO₄ (cooled at 3 K/ps), from site to site", "method": "Plane-wave PAW DFT in our DFT code, at the one k-point (¼, ¼, ¼) and at the film's own fixed lattice. r²SCAN found the structures, with the middle of a smooth cutoff at 330 eV in the searches and then at 540 eV. HSE06, DD-PBE0 and HISS are single points at those structures, at 510 eV. DD-PBE0 has 1/ε∞ = 0.275 of exact exchange, by the film's calculated ε∞, and HISS is a double range-separated hybrid. An even number of electrons was relaxed without spin, and then tested for a lower magnetic state in r²SCAN, but in the hybrids only at saddles with a narrow gap. \"HSE06, relaxed\" is no single point, but has each structure converged again in HSE06. At each charge DFT relaxed starting structures about the site, and for a full shell that stayed there a learned potential proposed more. The lowest form at the site was taken, which needn't be the lowest in the cell. Where hops were searched, it then settled, step by step, into any lower minimum that it reaches with its electrons kept, either over less than 0.2 eV or, if that minimum is no hop away, by a way no higher than its lowest hop. Values are for the settled form unless they say otherwise. Only forms with the H on metal were searched, and a hydroxyl beside trapped electrons may lie lower. Further electrons count as the defect's if a metal within 4.2 Å of the H has a good share of them, so their trap may be a new bond beside it. Some starts at −1 moved metals or an O by 1 to 3 Å to make room for one, and how fast such a form arises is unknown. The learned potential followed up only the first round of those starts, and only where that gave a new or lower form. A formation energy has the Fermi level at the conduction edge, counts O from ½O₂ and H from ½H₂ at rest, and has Kumagai and Oba's correction for a charge's images. A level (q/q′) is the Fermi level at which those charges tie. Levels are counted from the same method's conduction edge in the perfect cell, with its atoms at rest, so a negative one is in the gap and a positive one in the band. That edge is at Γ, from a 2×2×2 mesh. Electrons that spread over more than a quarter of the atoms are the band's, and give no value. Atoms' shares and charges, lengths and harmonic wavenumbers are r²SCAN's. A free energy adds the ideal gas and three modes for each atom that comes or goes, and no other change in the film's vibrations or edges. To see whether the glass itself had relaxed, each full shell's form was undone, with any missing O put back in the best of up to 25 holes. A form one hop away wasn't, and may include such a gain. It's the end of one of the lowest few hops, and others may end lower. In, Ga and Zn count as bonded to O within 2.65, 2.35 and 2.5 Å, and to H within 2.45, 2.2 and 2.25. A bond to O is broken or made if it passes that by 0.15 Å on both sides. Coordinates are in Å from the O, the vacant site, the H or the middle of two H.", "film's_making": "The film is modelled by 8 cubic, periodic and stoichiometric cells of 168 atoms, with no surface and no hydrogen of their own. A learned potential cooled each from a melt, at 3 K/ps from 1,900 to 700 K, at no pressure. r²SCAN relaxed the cells to zero pressure, though a cube keeps a shear stress of about 1 GPa, and aged them: it put a vacancy (neutral, and +2) or a proton at each O, or a hydride beside each metal atom, relaxed, undid that and relaxed again, and kept any form that was over 0.04 eV lower with no O–O or metal–metal bond. A wider search can still find lower ones. A sputtered or ALD film isn't made so, and its structure may differ.", "known_errors": "At 34 sites r²SCAN's search was repeated with twice the effort and another seed. Of their 60 forms, 49 kept their energy within 0.05 eV. Seven came out lower, by up to 0.4 eV (about 30% of r²SCAN's gap), and four higher, by up to 0.75. Forms in five compositions were relaxed again in cells eight times as large, in r²SCAN at the lower cutoff and with no new search. Some bare vacancies then gave their electrons to the band, and fell by 0.4 to 1.5 eV (30% of r²SCAN's gap or more), so the small cell can hold forms that a film wouldn't. They were all three neutral ones whose filled level lay within 0.3 eV of the conduction edge, three of 13 from there to 0.7, and seven of nine at +1 within 0.6, but none of 13 deeper forms. With electrons kept at the defect, 39 levels moved by 0.05 eV (root mean square; 4% of that gap), and 81 formation energies by 0.06, but 20 others, in which more than five atoms move over 0.5 Å, by 0.18 (15%). At the same structures, 16 r²SCAN levels differed in VASP by 0.04 eV, and 40 formation energies by 0.07 (root mean squares; 3 and 5% of the gap). From each method's conduction edge, 29 levels lay on average 0.57 eV higher in r²SCAN than in the RPA with G₀W₀'s edge, and 0.40 higher in HSE06 (19 and 14% of G₀W₀'s gap). DD-PBE0's and HISS's differed from the RPA's by 2 and 5% of it (root mean squares), though their gaps are 17% wider. Those tests were made before starts that rearrange the film were added at −1. With about twice the starts, that form's energy then stayed within 0.05 eV at 11 of 16 sites, fell at two, by up to 0.7 eV (about half of r²SCAN's gap), and rose at three, by up to 0.5. In cells eight times as large, 20 forms with two electrons trapped beside one H were relaxed again too. Five of the nine whose filled level lay over r²SCAN's conduction edge or within 0.3 eV of it gave them to the band, but none of 11 deeper ones. With their electrons kept, their levels moved by 0.05 eV (root mean square; 3% of r²SCAN's gap). ", "lab_check": "We found no measured thermodynamic level or formation energy of this defect in an amorphous film, so those and their trends with composition are unchecked. In crystalline ZnO, r²SCAN makes H on an O site a shallow donor, as is observed. Five of hydrogen's harmonic wavenumbers in crystalline ZnO and In₂O₃ were 5.3% from measured ones in r²SCAN (root mean square, with the stretches' anharmonicity taken out), which just misses our bar of 5%. This defect's two were 8% low and 5% high. HSE06's gap of amorphous InGaZnO₄ is 21% under measured ones, and DD-PBE0's and HISS's are 8 to 9% over.", "cell": {"atoms": "In24 Ga24 Zn24 O96", "side_Å": 12.9, "film's_density_g/cm³": 5.88}, "site": "cell 7, site 105 (In2Ga), an O that was chosen at random, apart from its cell's others", "that_O_in_the_perfect_film": {"its_metals_(and_how_many_O_each_has)": "Ga at 1.80 Å (4 O), In at 2.07 Å (5 O), In at 2.16 Å (6 O)", "Bader_charge_e": -1.3, "electron's_potential_energy_over_the_mean_at_O_eV": 0.09, "atoms_within_3.5_Å_xyz": "O 0.00 0.00 0.00; Ga -1.65 -0.65 0.31; In 0.44 1.79 0.92; In 1.85 -0.49 -1.01; O 1.27 1.42 -1.92; O 2.49 1.03 0.61; O -1.90 -2.11 -0.76; O -2.00 -0.60 2.09; O 0.92 -1.86 -2.28; O -3.02 0.42 -0.46; O 0.66 1.00 2.91; O -1.49 2.56 1.23; Zn 2.22 -0.15 2.31; Zn -0.98 -1.91 -2.47; O 1.82 -1.95 1.95; O -1.24 0.10 -3.18; Ga -0.14 1.64 -3.01"}, "cell's_gap_eV": {"r²SCAN": 1.55, "HSE06": 2.64, "DD-PBE0": 3.58, "HISS": 3.56, "HSE06, relaxed": 2.7}, "calculated_static_permittivity_in_the_correction": 12.8, "charges": [{"charge": "+1", "starting_structures": "27", "hydrogen_is": "H on metal", "hydrogen": [{"nearest_O_Å": 2.523, "its_metals": "Ga at 1.61 Å (3 O), In at 1.99 Å (5 O)", "Bader_charge_e": -0.47}], "from_the_chosen_site_Å": 0.26, "film's_change": {"furthest_move": "O by 0.36 Å"}, "atoms_within_3.5_Å_xyz": "H 0.00 0.00 0.00; Ga -1.44 -0.67 0.26; In 0.65 1.71 0.79; O 1.25 1.34 -1.73; In 2.30 -0.56 -1.23; O 2.57 0.80 0.48; O -1.55 -2.14 -0.79; O -1.76 -0.66 2.03; O -2.79 0.36 -0.54; O -1.26 2.46 1.12; O 0.87 0.91 2.78; O 1.17 -1.88 -2.32; Zn -0.74 -1.96 -2.54; Zn 2.44 -0.27 2.25; O -1.03 0.02 -3.23; Ga 0.04 1.58 -3.06; O 2.04 -2.08 1.89", "H's_wavenumbers_cm⁻¹": [1805, 931, 568], "formation_energy_eV": {"r²SCAN": 3.27, "HSE06": 3.3, "DD-PBE0": 3.73, "HISS": 3.91, "HSE06, relaxed": 3.33}, "of_which_the_images'_correction_in_r²SCAN_eV": 0.13, "to_add_for_a_free_energy_eV": {"for its O, against 0.2 bar of O₂": {"100 °C": -0.39}, "for its H, against 0.05 bar of H₂": {"100 °C": 0.32, "250 °C": 0.44}, "note": "Those two gases can't be in equilibrium together. In H₂, water sets a far lower potential for O, which wasn't calculated."}}, {"charge": "0", "starting_structures": "8, of which 8 gave electrons to the conduction band", "no_form": "r²SCAN found none here, and the hybrids weren't tried."}, {"charge": "−1", "starting_structures": "48, of which 33 gave electrons to the conduction band, 2 trapped their charge elsewhere in the film and 7 went to another place or bonding", "hydrogen_is": "H on metal", "hydrogen": [{"nearest_O_Å": 2.569, "its_metals": "In at 1.89 Å (5 O), In at 2.01 Å (5 O)", "Bader_charge_e": -0.44}], "trapped_electrons": {"of_the_highest_filled_level": "Ga with 3 O has 19% (and gains 0.64 e), In with 5 O has 16% (and gains 0.51 e)", "closest_of_those_metals": "Ga–In at 2.64 Å, against 3.54 in the perfect film"}, "from_the_chosen_site_Å": 0.38, "film's_change": {"furthest_move": "O by 0.94 Å", "move_over_0.5_Å": "1 O, 1 Zn and 1 Ga", "bonds_broken": "1 In–O and 1 Zn–O", "bonds_made": "1 In–O and 1 Zn–O"}, "atoms_within_3.5_Å_xyz": "H 0.00 0.00 0.00; In 0.08 1.83 0.48; In 1.67 -0.39 -1.05; O 0.81 1.60 -1.84; O 2.29 1.23 0.40; O -1.82 -0.67 1.82; O 1.63 -1.53 1.56; Ga -2.70 -0.47 0.12; O -2.47 1.05 -0.99; Zn -0.21 -2.00 2.08; O 0.42 1.29 2.63; O -2.13 -1.82 -1.00; Zn 2.06 0.22 2.16; O 0.70 -1.60 -2.46; Zn -1.22 -1.64 -2.69; O -1.70 2.79 1.02", "H's_wavenumbers_cm⁻¹": [1237, 1014, 763], "trapped_electrons'_Kohn–Sham_level_eV": {"r²SCAN": -0.45, "HSE06": -1.1, "DD-PBE0": -1.95, "HISS": -1.67, "HSE06, relaxed": -1.13}, "formation_energy_eV": {"r²SCAN": 4.65, "HSE06": 4.31, "DD-PBE0": 3.97, "HISS": 4.46, "HSE06, relaxed": 4.27}, "of_which_the_images'_correction_in_r²SCAN_eV": 0.09, "to_add_for_a_free_energy_eV": {"for its O, against 0.2 bar of O₂": {"100 °C": -0.39}, "for its H, against 0.05 bar of H₂": {"100 °C": 0.3}, "note": "Those two gases can't be in equilibrium together. In H₂, water sets a far lower potential for O, which wasn't calculated."}}], "level_(+1/−1)_from_the_conduction_edge_eV": {"r²SCAN": 0.69, "HSE06": 0.5, "DD-PBE0": 0.12, "HISS": 0.27, "HSE06, relaxed": 0.47}, "stable_charge_at_the_conduction_edge,_before_any_hop": {"r²SCAN": "+1", "HSE06": "+1", "DD-PBE0": "+1", "HISS": "+1", "HSE06, relaxed": "+1"}, "those_methods_agree_on_it": true, "formation_energy_of_this_site's_vacancy_with_no_H,_before_any_settling_elsewhere,_by_charge_eV": {"+2": {"r²SCAN": 4.28, "HSE06": 4.52, "DD-PBE0": 5.37, "HISS": 5.62, "HSE06, relaxed": 4.58}, "0": {"r²SCAN": 3.35, "HSE06": 3.11, "DD-PBE0": 3.15, "HISS": 3.47, "HSE06, relaxed": 3.1}}, "energy_of_filling_it_from_H₂,_for_each_H,_with_electrons_at_the_conduction_edge_eV": {"from charge 0 to +1": {"r²SCAN": -0.09, "HSE06": 0.2, "DD-PBE0": 0.57, "HISS": 0.43, "HSE06, relaxed": 0.23}, "from charge +2 to +1": {"r²SCAN": -1.01, "HSE06": -1.22, "DD-PBE0": -1.65, "HISS": -1.72, "HSE06, relaxed": -1.25}}, "note_on_the_runs": "A run of rough relaxations has up to four, with the time of all and the steps of the longest.", "run_times": ["rough r²SCAN relaxations of a search, in our DFT code, 13 runs (168 atoms): 61 to 387 s each on 8 vCPUs (AMD EPYC).", "relaxations with a learned potential, and not DFT (168 atoms): 6 s on one shared H100.", "rough r²SCAN relaxations of a search, in our DFT code, 26 runs (168 atoms): 105 to 2,253 s each on 4 vCPUs (AMD EPYC, Intel Xeon).", "r²SCAN relaxation and single point, in our DFT code, 3 runs (168 atoms): 175 to 242 s each on 8 vCPUs (AMD EPYC, Intel Xeon).", "single points in HSE06, DD-PBE0, HISS, with the search for lower states, in our DFT code, 2 runs (168 atoms): 40 to 48 s each on one H200.", "HSE06 relaxation and single point, in our DFT code, 2 runs (168 atoms): 33 to 40 s each on one H200.", "r²SCAN force constants by finite differences, in our DFT code, 3 runs (168 atoms): 194 to 210 s each on 8 vCPUs (AMD EPYC, Intel Xeon).", "single points in HSE06, DD-PBE0, HISS, with the search for lower states, in our DFT code (168 atoms): 41 s on one H100.", "HSE06 relaxation and single point, in our DFT code (168 atoms): 26 s on one H100.", "the molecule O₂ in each method, in our DFT code (2 atoms): 256 s on 8 vCPUs (AMD EPYC).", "the molecule H₂ in each method, in our DFT code (2 atoms): 149 s on 8 vCPUs (AMD EPYC).", "single points in r²SCAN, HSE06, DD-PBE0, HISS, with the search for lower states, in our DFT code (168 atoms): 124 s on one H200.", "single points in HSE06, with the search for lower states, in our DFT code (168 atoms): 36 s on one H200."]}